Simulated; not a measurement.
{"formula": "C16H15BrN2O2", "space_group": "Cc", "property": "Bader charges", "method": {"name": "r²SCAN+rVV10, with Bader's analysis of the density", "program": "our DFT code", "known_error": "In our tests on over 100 crystals, our DFT code's and VASP's mean charges of an element differed by 0.01 e in the median, and by about 0.3 e at most, in perchlorates, where our DFT code's match a calculation with all the electrons."}, "notes": ["Sites are numbered by element in the order of the structure's list, and are given only where an element's atoms differ by 0.05 e or more.", "A Bader charge is not an oxidation state: in a salt it's usually smaller, and in an alloy it also counts how the atoms share the space.", "Our own script averages the atoms' charges, and gives any maximum of the density on a bond between two like atoms of a non-metal or metalloid to those atoms."], "caution": "The crystal's structure or ground state is in some doubt; see the notes after the results.", "structure": {"cell": {"a": 4.302, "b": 24.307, "c": 12.995, "beta": 97.42}, "sites": [["C", "4a", 0, 0.0015, 0], ["C", "4a", -0.0328, 0.349, 0.6636], ["C", "4a", -0.001, 0.0961, 0.9252], ["C", "4a", 0.1477, 0.462, 0.6528], ["C", "4a", 0.1436, 0.3688, 0.5833], ["C", "4a", 0.1918, 0.1306, 0.3126], ["C", "4a", 0.2406, 0.4836, 0.1505], ["C", "4a", 0.2317, 0.4244, 0.5784], ["C", "4a", 0.2291, 0.3319, 0.5104], ["C", "4a", 0.225, 0.1757, 0.4888], ["C", "4a", 0.4174, 0.4656, 0.0744], ["C", "4a", 0.4104, 0.4429, 0.5001], ["C", "4a", 0.3987, 0.3491, 0.4333], ["C", "4a", 0.4034, 0.1467, 0.4109], ["C", "4a", 0.4345, 0.1916, 0.5876], ["C", "4a", 0.4632, 0.0565, 0.2336], ["H", "4a", 0.0208, 0.3901, 0.9456], ["H", "4a", 0.039, 0.3449, 0.1276], ["H", "4a", 0.0854, 0.3257, 0.8895], ["H", "4a", 0.0317, 0.0977, 0.328], ["H", "4a", 0.139, 0.0139, 0.4422], ["H", "4a", 0.127, 0.2817, 0.0715], ["H", "4a", 0.0325, 0.1497, 0.5075], ["H", "4a", 0.0589, 0.1662, 0.2806], ["H", "4a", 0.1118, 0.2122, 0.4514], ["H", "4a", 0.1771, 0.4556, 0.2093], ["H", "4a", 0.1592, 0.2894, 0.5154], ["H", "4a", 0.2469, 0.0423, 0.8405], ["H", "4a", 0.2338, 0.1108, 0.8033], ["H", "4a", 0.3046, 0.2137, 0.6414], ["H", "4a", 0.4941, 0.4231, 0.0742], ["O", "4a", 0.3902, 0.0256, 0.3019], ["O", "4a", 0.3989, 0.1994, 0.1747], ["N", "4a", 0.1702, 0.0811, 0.8506], ["N", "4a", 0.3733, 0.1111, 0.2319], ["Br", "4a", -0.0052, 0.2035, 0.8341]], "relaxed_in": "r²SCAN+rVV10", "starting_structure": "a measured one from the Crystallography Open Database"}, "values": {"mean_charges_e": {"C": 0.23, "H": 0.1, "O": -1.23, "N": -1.29, "Br": -0.05}, "charges_of_unlike_sites_e": {"C1": -0.04, "C2": 1.4, "C3": 0.59, "C4": -0.01, "C5": 0.01, "C6": 0.34, "C7": -0.02, "C8": -0.01, "C9": 0.03, "C10": 0.04, "C11": -0.02, "C12": 0.01, "C13": -0.09, "C14": 0.03, "C15": -0.02, "C16": 1.43, "H1": 0.0, "H2": -0.02, "H3": 0.01, "H4": 0.04, "H5": 0.1, "H6": 0.03, "H7": -0.02, "H8": 0.07, "H9": -0.01, "H10": 0.08, "H11": 0.11, "H12": 0.51, "H13": 0.44, "H14": 0.03, "H15": 0.05}, "mean_basin_volumes_Å3": {"C": 9.0, "H": 6.2, "O": 17.5, "N": 13.5, "Br": 35.6}}, "ground_state": {"method": "r²SCAN+rVV10", "program": "our DFT code", "energy_above_hull_meV_per_atom": 175, "magnetic_order": "none"}, "notes_on_the_results": {"notes": ["The remaining notes are on the crystal's structure and ground state.", "Its volume ends 7% smaller than in the measured structure from which it began. The calculation leaves out thermal and zero-point expansion.", "In our tests on crystals of molecules, so narrow a gap in r²SCAN+rVV10 was typically 25 to 40% narrower than HSE06's, which may itself be too narrow."]}, "run_times": {"this_property": ["Our DFT code, r²SCAN+rVV10 single point with Bader charges (72 atoms, 81 k-points): 83 s on 16 vCPUs (Intel Xeon)."]}}